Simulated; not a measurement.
{"formula": "BaBeUN3", "space_group": "P2_1/m", "property": "altermagnetism and spin splitting", "method": {"name": "r²SCAN", "program": "dft", "known_error": "Its classing of a given order agreed with a second analysis for all 137 antiferromagnets in our tests, so it is as sure as the calculated order and structure."}, "notes": ["These values belong to the calculated collinear order, which may well not be the real one, and another order would have others.", "The values leave out spin–orbit coupling.", "The remaining notes are on the crystal's structure and ground state.", "A partly filled 5f shell has several states in r²SCAN, and a calculation can end in one that is up to 0.1 eV per atom above the lowest, with another gap and another ranking of the magnetic orders. In our tests against measurement, r²SCAN bound U₂N₃ too strongly, by 0.12 to 0.15 eV per atom, though it had UN's formation energy right.", "The moments on uranium are the spins alone, without the orbital moment, which opposes the spin and is usually as large or larger. The real moments on uranium, and their order, may be quite different, or they may vanish.", "r²SCAN puts the filled 5f levels of uranium too high and the empty ones too low, so the real gap may be much wider than r²SCAN's.", "With spin–orbit coupling a gap in r²SCAN is usually too narrow, so it needn't be nearer the real one than the gap without.", "r²SCAN can choose the wrong magnetic order, or give one to a crystal that really has none."], "values": {"is_altermagnet": false, "largest_spin_moment_within_a_sphere_μB": 0.89}, "structure": {"cell": {"a": 7.421, "b": 3.488, "c": 7.604, "beta": 107}, "sites": [["Ba", "2e", 0.2455, 0.25, 0.1996], ["Be", "2e", 0.6012, 0.25, 0.0664], ["U", "2e", 0.169, 0.25, 0.6745], ["N", "2e", 0.4659, 0.25, 0.8478], ["N", "2e", 0.8409, 0.25, 0.1371], ["N", "2e", 0.8551, 0.25, 0.5292]], "relaxed_in": "r²SCAN", "starting_structure": "a calculated one from the Alexandria database"}, "ground_state": {"method": "r²SCAN", "program": "dft", "energy_above_hull_meV_per_atom": 14, "magnetic_order": "antiferromagnetic"}, "notes_on_the_results": {"notes": ["In the calculated order, spins are opposed in all of the U–U pairs at 3.49 Å and in half at 3.53 Å. The real crystal's pattern can be another.", "It isn't an altermagnet, since a translation takes one spin's atoms to the other's, which makes the two spins' bands the same at every k-point. None of the orders that were searched is one."]}}